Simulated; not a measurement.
{"formula": "AmB4O7", "space_group": "Pmn2_1", "property": "effective masses", "method": {"name": "r²SCAN without spin–orbit coupling or phonons, as the bare bands' conductivity masses, averaged over each edge's carriers at 300 K", "program": "The DFT code and BoltzTraP2 26.3.1"}, "notes": ["A carrier's mass is the harmonic mean over directions.", "The distance to the next band is the least at one k-point, among the states within 0.1 eV of the edge.", "A density-of-states mass is that of one band with both spins which would hold as many carriers.", "The moments are held in their order, which a real crystal may have lost at 300 K. Another order, even of nearly the same energy, can halve or double a heavy mass.", "Values are capped at 50 mₑ. A heavier mass is only rough, and the interpolation's noise can make it far too light.", "In reality an actinide's 5f bands are much changed by spin–orbit coupling and by correlation, which are left out, so the figures for any edge that is made of them are only a rough guide.", "The remaining notes are on the crystal's structure and ground state.", "Nearly all the compounds of Am from which the hull is built are copies of like elements' compounds, so a missing competing phase is likelier than usual.", "A partly filled 5f shell has several states in r²SCAN, and a calculation can end in one that is up to 0.1 eV per atom above the lowest, with another gap and another ranking of the magnetic orders. In our tests against measurement, r²SCAN bound trivalent americium too weakly, by about 0.8 eV for each Am atom, and tetravalent by 0.4. So it can make americium divalent where it really isn't.", "The ground state's moments on americium are the spins alone, without the orbital moments that spin–orbit coupling brings. In trivalent americium, the usual kind, the orbital moment cancels the spin, so americium may really have no moment.", "r²SCAN puts the filled 5f levels of americium too high and the empty ones too low, so the real gap may be much wider than r²SCAN's, as it was by 1.5 to 2 eV in our tests of three dioxides.", "With spin–orbit coupling a gap in r²SCAN is usually too narrow, so it needn't be nearer the real one than the gap without.", "r²SCAN can choose the wrong magnetic order, or give one to a crystal that really has none."], "caution": "Some of these results are doubtful; see the notes after them.", "values": {"electron_mass_mₑ": 1.0, "electron_masses_by_direction_mₑ": {"along a": 0.83, "along c": 0.92, "along b": 1.5}, "electron_density_of_states_mass_mₑ": 0.62, "effective_density_of_conduction_states_at_300_K_per_cm3": 1.2e+19, "conduction_bottom_at": "Γ", "distance_to_the_next_conduction_band_of_its_spin_eV": 0.41, "distance_to_the_conduction_bottom_of_the_other_spin_eV": 0.91, "hole_mass_mₑ": "over 50", "hole_masses_by_direction_mₑ": {"along c": "over 50", "along b": "over 50", "along a": "over 50"}, "hole_density_of_states_mass_mₑ": 19, "effective_density_of_valence_states_at_300_K_per_cm3": 2.1e+21, "valence_top_at": "Γ", "distance_to_the_next_valence_band_of_its_spin_eV": 0.0, "distance_to_the_valence_top_of_the_other_spin_eV": "over 3"}, "structure": {"cell": {"a": 10.775, "b": 4.449, "c": 4.248}, "sites": [["Am", "2a", 0, 0.2102, 0], ["B", "4b", 0.1218, 0.6741, 0.4736], ["B", "4b", 0.2487, 0.8224, 0.9988], ["O", "2a", 0, 0.769, 0.5799], ["O", "4b", 0.136, 0.728, 0.139], ["O", "4b", 0.1429, 0.359, 0.5447], ["O", "4b", 0.2212, 0.8697, 0.6428]], "relaxed_in": "r²SCAN", "starting_structure": "a guess, made by putting other elements into another crystal's structure, with its cell estimated from like compounds, by learned potentials and a fit to DFT's volumes"}, "ground_state": {"method": "r²SCAN", "program": "dft", "energy_above_hull_meV_per_atom": 0, "magnetic_order": "ferromagnetic", "kind_of_order_is_decided_in_this_method": false}, "notes_on_the_results": {"notes": ["Holes, whose edge lies at Γ: 52 mₑ along c, 64 along b and 270 along a, with a harmonic mean of 78. Their density-of-states mass, that of one band with both spins which would hold as many carriers as all their valleys do, is 19.2 mₑ. At the edge's own wavevector, the next band of its spin lies 0.02 eV lower. Among the states within 0.1 eV of the edge, that vertical distance falls to zero. The other spin's edge lies about 5.02 eV lower.", "The gap of these bands, 2.24 eV, is well under HSE06's, 3.75, so their edges may be other states than the real ones, or have other shapes.", "The remaining notes are on the crystal's structure and ground state.", "The magnetic order is undecided, since the lowest states are too close to rank with confidence.", "The gap depends on the order: in r²SCAN and on the same k-points, another state, with opposed spins and no net moment, has a gap that is 0.35 eV wider."], "on_the_method": {"known_error": "We have no test on magnets or on bands as narrow as its holes', whose masses depend strongly on the functional, and whose real carriers often hop as small polarons."}}, "run_times": {"this_property": ["r²SCAN single point with band energies, 6 runs (24 atoms, 216 k-points, spin-polarised): from 81 s (bands at 14 k-points) to 2.7 min (bands at 320 k-points) on 16 vCPUs, summing to 12 min.", "BoltzTraP2, band interpolation and Boltzmann transport (24 atoms, 16 bands, 259 irreducible k-points): 22 s on 4 vCPUs (AMD EPYC).", "Together these used 3.2 vCPU-hours."]}}